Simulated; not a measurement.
{"formula": "Ba2AgBiO6", "space_group": "Fm-3m", "property": "orbital make-up of the electronic states", "method": {"name": "r²SCAN, with Löwdin's projections of the states", "program": "our DFT code", "known_error": "In our tests on 61 crystals, our DFT code and VASP agreed within 0.05 eV on a centre and 1 point on a share nine times in ten, but another choice of orbitals often changes a share by 10 to 60% of itself, and typically moves a centre by 0.1 eV, or by 0.3 for an early metal's d and 0.7 for a metal's p."}, "notes": ["Our DFT code projects the states on free atoms' orbitals, made orthogonal by Löwdin's method, and our own script averages over energy, so counts and shares are approximate.", "A shell's centre is the mean energy of the middle 80% of its filled states, over all its element's atoms, and its marks are the means around their 10% and 90% points. Its count includes its share of the bonds, so a formally empty shell has one too.", "What a shell has below the lowest energy that is counted, as in the 2s bands of N, O and F, is left out, so its count can be short.", "Energies are from the Fermi level, and states are counted down to −12 eV, or −17 for Ba 5p and Bi 6s. A shell may have gaps between its marks, so its centre is a mean and needn't be a level. Weight in a distant band can pull a mark far out, and the centre too.", "Densities of states are of both spins, and are converged to about 5%, except beside narrow peaks and in dips. Those at the Fermi level are averaged over about 0.1 eV, so beside a steep edge they take in its tail.", "The rest of the states lies in shells that aren't named, such as most elements' outer s, or in no orbital, as between the atoms. Most metals' empty p shells aren't projected on, so their neighbours' counts and shares take in part of that weight.", "The empty d shell of Ba is projected on for the shares, and not for the counts.", "The d shell of Ba is wide enough to take in part of the neighbours' states, so its weight at the Fermi level can be too high.", "These states are calculated without spin–orbit coupling, which would split Ba 5p and Bi 6p."], "caution": "The crystal's structure or ground state is in some doubt; see the notes after the results.", "structure": {"cell": {"a": 8.435}, "sites": [["Ag", "4a", 0, 0, 0], ["Ba", "8c", 0.25, 0.25, 0.25], ["Bi", "4b", 0.5, 0.5, 0.5], ["O", "24e", 0.2506, 0, 0]], "relaxed_in": "r²SCAN", "starting_structure": "a calculated one from the Open Quantum Materials Database"}, "values": {"filled_shells": {"Ag 4d": {"electrons_per_atom": 9.0, "centre_eV": -4.45, "lower_mark_eV": -6.1, "upper_mark_eV": -1.4}, "Ba 5p": {"electrons_per_atom": 5.9, "centre_eV": -11.17, "lower_mark_eV": -11.4, "upper_mark_eV": -10.7}, "Bi 6s": {"electrons_per_atom": 1.0, "centre_eV": -9.21, "lower_mark_eV": -9.8, "upper_mark_eV": -3.5}, "Bi 6p": {"electrons_per_atom": 1.1, "centre_eV": -4.64, "lower_mark_eV": -6.6, "upper_mark_eV": -1.9}, "O 2p": {"electrons_per_atom": 5.1, "centre_eV": -2.37, "lower_mark_eV": -5.7, "upper_mark_eV": -1.1}}, "states_at_the_fermi_level_per_eV_per_atom": 0.25, "mean_states_per_eV_per_atom_in_ranges_from_the_fermi_level": {"−1.5 to 0 eV": 0.6, "−0.3 to 0 eV": 0.15, "0 to 0.3 eV": 0.27, "0 to 1.5 eV": 0.14}, "shares_at_the_fermi_level_percent": {"O 2p": 59, "Ag 4d": 31, "Bi 6p": 3, "Bi 6s": 1, "the rest": 5}, "states_at_the_fermi_level_per_eV_per_atom_of_its_element": {"Ag 4d": 0.78, "Ba 5d": 0.004, "Bi 6s": 0.014, "Bi 6p": 0.084, "O 2p": 0.25}}, "ground_state": {"method": "r²SCAN", "program": "our DFT code", "energy_above_hull_meV_per_atom": 45, "magnetic_order": "none"}, "notes_on_the_results": {"notes": ["Within 1.5 eV of the Fermi level the density of states, per eV and atom and averaged over about 0.1 eV, is highest (2.05) at −1.15 eV. It stays above half of that from −1.28 to −0.98 eV. Within 1.5 eV of the Fermi level it is lowest (0.018) at +1.15 eV.", "The remaining notes are on the crystal's structure and ground state.", "By the formula's charges, there are holes on its Ag or its anions, which r²SCAN may spread too far. So the real crystal may have moments or a gap, as most other salts with such holes do in our calculations."]}, "run_times": {"this_property": ["Our DFT code, r²SCAN single point with density of states, 2 runs (10 atoms, 7×7×7 k-mesh, 14×14×14 k-mesh for the density of states): 35 to 36 s each on 4 vCPUs (Intel Xeon).", "Of these, the runs added for the analysis of the shells (methods run: r²SCAN) used 2.3 vCPU-minutes.", "Of these, the runs added for the analysis of the Fermi level (methods run: r²SCAN) used 2.4 vCPU-minutes.", "A calculation may also rest on runs that weren't added for it."]}}